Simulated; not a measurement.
{"formula": "In2BP3O12", "space_group": "P6_3/m", "property": "relaxed structure and formation energy", "method": {"name": "r²SCAN", "program": "dft", "known_error": "On oxides and halides in our tests, it missed measured formation enthalpies by 0.07 eV per atom and volumes by 1% on average. Its competing phases and elements may have used any of our builds. Put on one zero, their energies agreed within 0.13 meV per atom in nine of ten, but about one magnetic run in fifty ended in another state."}, "notes": ["A learned potential took the relaxation's first steps, and DFT finished it. No distortion of lower symmetry was looked for, except any that an order of spins or orbitals brings, so the crystal may be unstable against one.", "The hull is built from a list of measured and predicted phases of these elements, in the same method. Most of those were relaxed by a learned potential and then loosely by DFT, which in a few left the potential's cell as it was.", "A label such as O1 counts that element's sites, in the structure's order.", "Our list of phases has no other structure of this formula, so none was compared.", "The gap in r²SCAN is typically 20 to 30% too narrow, by our tests."], "structure": {"cell": {"a": 8.205, "c": 7.8}, "sites": [["In", "4f", "1/3", "2/3", 0.0447], ["B", "2a", 0, 0, 0.25], ["P", "6h", 0.3501, 0.0417, 0.25], ["O", "6h", 0.0612, 0.1878, 0.25], ["O", "6h", 0.1244, 0.5131, 0.25], ["O", "12i", 0.1542, 0.735, 0.5866]], "relaxed_in": "r²SCAN", "before_relaxation": {"source": "a measured one from the Crystallography Open Database", "space_group": "P6_3/m", "cell": {"a": 8.17, "c": 7.737}, "sites": [["In", "4f", "1/3", "2/3", 0.0442], ["B", "2a", 0, 0, 0.25], ["P", "6h", 0.3506, 0.0417, 0.25], ["O", "6h", 0.0611, 0.188, 0.25], ["O", "6h", 0.1251, 0.5137, 0.25], ["O", "12i", 0.1539, 0.7338, 0.5866]]}}, "values": {"formation_energy_eV_per_atom": -2.318, "energy_above_hull_meV_per_atom": 11, "cohesive_energy_eV_per_atom": 5.39, "band_gap_eV": 4.86, "gap_is_direct": true, "least_direct_gap_eV": 4.86, "density_g_per_cm3": 3.84, "volume_Å3_per_atom": 12.63, "magnetic_order": "none", "dimensions_of_bonding": 3, "is_polar": false, "nearest_neighbours_Å": {"B–O": 1.36, "P–O": 1.51, "In–O": 2.09}, "neighbours": {"In": "6 O (3 at 2.09 and 3 at 2.22 Å) [InO₆ octahedron, angles 74 to 98°]", "B": "3 O at 1.36 Å", "P": "4 O (2 at 1.51, 1 at 1.55 and 1 at 1.59 Å)", "O1": "1 B at 1.36 Å and 1 P at 1.59 Å (B–O–P 134°)", "O2": "1 P at 1.55 Å and 2 In at 2.22 Å", "O3": "1 P at 1.51 Å and 1 In at 2.09 Å (P–O–In 141°)"}, "shortest_distances_of_other_pairs_Å": {"In–In": 3.2}, "lowest_mixture_of_other_formulas": [{"formula": "InPO4", "space_group": "Cmcm", "share_of_atoms": 0.667, "formation_energy_eV_per_atom": -2.253, "structure_is_from": "the Materials Project"}, {"formula": "BPO4", "space_group": "I-4", "share_of_atoms": 0.333, "formation_energy_eV_per_atom": -2.48, "structure_is_from": "the Materials Project"}], "energy_above_that_mixture_meV_per_atom": 11}, "measured": ["Measured at an unlisted temperature: a = 8.170 Å and c = 7.737 Å (Zhang et al., Journal of Solid State Chemistry, 2010; COD 1563587). The relaxed volume is 1.7% larger. In the measured cell, the relaxed fractional coordinates put every atom within 0.01 Å of its measured place.", "Measured on In2B(PO4)3 (hexagonal): density 3.901 g/cm³ (calculated from X-ray cell).", "Measured: volume 12.42 Å³/atom (293 K, diffraction)."], "notes_on_the_results": {"notes": ["Through its 6 O, In shares a face with 1 In, and corners with 6 P. Through its 3 O, B shares corners with 3 P. Through its 4 O, P shares corners with 4 In and 1 B.", "The formation energy is relative to tetragonal In, α-rhombohedral B, black P (measured enthalpies usually start from red P or else from white P, which lies higher) and O₂ molecules.", "The relaxed crystal is itself among the listed phases, one from the Materials Project, and the Materials Project or the COD lists a sample in its space group.", "No moments survive from a start with parallel spins.", "The band gap is direct, at Γ."]}, "run_times": {"relaxation_and_ground_state": ["The learned potential PET-MAD, first guess at the structure, which DFT may not use (36 atoms): 11 s on 4 vCPUs (AMD EPYC).", "r²SCAN single point (36 atoms, 3×3×3 k-mesh, spin-polarised): 20 s on 4 vCPUs (AMD EPYC).", "r²SCAN single point (36 atoms, 5×5×5 k-mesh): 8 s on 16 vCPUs (AMD EPYC).", "r²SCAN relaxation (36 atoms, 3×3×3 k-mesh, 6 steps): 10 s on 16 vCPUs (AMD EPYC).", "r²SCAN single point with band energies (36 atoms, 3×3×3 k-mesh, bands at 48 k-points): 15 s on 16 vCPUs (AMD EPYC).", "r²SCAN single point with band energies (36 atoms, 3×3×3 k-mesh, bands at 3 k-points): 13 s on 4 vCPUs (AMD EPYC).", "Together these used 12 vCPU-minutes."]}}